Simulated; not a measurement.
{"formula": "CuInHfS3", "space_group": "Cmcm", "property": "relaxed structure and formation energy", "method": {"name": "r²SCAN", "program": "dft", "known_error": "On compounds other than oxides and halides in our tests, it missed measured formation enthalpies by 0.06 eV per atom and volumes by 1.6% on average. Its competing phases and elements may have used any of our builds. Put on one zero, their energies agreed within 0.13 meV per atom in nine of ten, but about one magnetic run in fifty ended in another state."}, "notes": ["A learned potential took the relaxation's first steps, and DFT finished it. No distortion of lower symmetry was looked for, except any that an order of spins or orbitals brings, so the crystal may be unstable against one.", "The values with spin–orbit coupling rest on a further run, with no atom moved. All the others leave it out.", "The hull is built from a list of measured and predicted phases of these elements, in the same method. Most of those were relaxed by a learned potential and then loosely by DFT, which in a few left the potential's cell as it was.", "In our tests the cohesive energies of 22 transition metals missed by 0.4 eV per atom on average, and a compound carries its elements' errors in proportion.", "A label such as S1 counts that element's sites, in the structure's order.", "Our list of phases has no other structure of this formula, so none was compared.", "r²SCAN puts Cu's and Ag's filled d levels too high, so such a compound's gap is typically 0.6 to 1.1 eV too narrow, and can close."], "structure": {"cell": {"a": 3.681, "b": 14.044, "c": 9.741}, "sites": [["Cu", "4c", 0, 0.4585, 0.25], ["In", "4c", 0, 0.7368, 0.25], ["Hf", "4a", 0, 0, 0], ["S", "4c", 0, 0.0606, 0.25], ["S", "8f", 0, 0.377, 0.0483]], "relaxed_in": "r²SCAN", "before_relaxation": {"source": "a calculated one from the Alexandria database", "space_group": "Cmcm", "cell": {"a": 3.688, "b": 14.191, "c": 9.743}, "sites": [["Cu", "4c", 0, 0.4604, 0.25], ["In", "4c", 0, 0.7413, 0.25], ["Hf", "4a", 0, 0, 0], ["S", "4c", 0, 0.0621, 0.25], ["S", "8f", 0, 0.3776, 0.0482]]}}, "values": {"formation_energy_eV_per_atom": -1.097, "energy_above_hull_meV_per_atom": 41, "cohesive_energy_eV_per_atom": 4.68, "band_gap_eV": 0.99, "gap_is_direct": true, "least_direct_gap_eV": 0.99, "density_g_per_cm3": 5.98, "volume_Å3_per_atom": 20.98, "magnetic_order": "none", "formation_energy_with_spin_orbit_eV_per_atom": -1.092, "band_gap_with_spin_orbit_eV": 0.98, "least_direct_gap_with_spin_orbit_eV": 0.98, "dimensions_of_bonding": 3, "is_polar": false, "nearest_neighbours_Å": {"Cu–S": 2.27, "Hf–S": 2.57, "In–S": 3.08}, "neighbours": {"Cu": "4 S (2 at 2.27 and 2 at 2.33 Å) and 4 Hf at 3.11 Å [CuS₄ tetrahedron, angles 104 to 120°]", "In": "8 S (2 at 3.08, 2 at 3.32 and 4 at 3.34 Å), 2 Cu at 3.62 Å and 2 In at 3.68 Å", "Hf": "6 S (4 at 2.57 and 2 at 2.58 Å), 4 Cu at 3.11 Å and 2 Hf at 3.68 Å [HfS₆ octahedron]", "S1": "2 Cu at 2.33 Å (104° apart), 2 Hf at 2.58 Å and 2 In at 3.08 Å", "S2": "1 Cu at 2.27 Å, 2 Hf at 2.57 Å and 3 In (1 at 3.32 and 2 at 3.34 Å)"}, "shortest_distances_of_other_pairs_Å": {"Cu–Cu": 3.68}, "lowest_mixture_of_other_formulas": [{"formula": "HfS2", "space_group": "P-3m1", "share_of_atoms": 0.5, "formation_energy_eV_per_atom": -1.804, "structure_is_from": "the Materials Project"}, {"formula": "InS", "space_group": "P6_3/mmc", "share_of_atoms": 0.333, "formation_energy_eV_per_atom": -0.707, "structure_is_by_analogy": true}, {"formula": "Cu", "share_of_atoms": 0.167}], "energy_above_that_mixture_meV_per_atom": 41}, "notes_on_the_results": {"notes": ["Through its 4 S, Cu shares edges with 3 In and 4 Hf, and corners with 2 Cu (Cu–S–Cu 104°) and 4 In. Through its 8 S, In shares faces with 2 In, edges with 3 Cu, 4 In and 6 Hf, and corners with 4 Cu and 4 Hf. Through its 6 S, Hf shares edges with 4 Cu, 6 In and 2 Hf, and corners with 4 In and 2 Hf (Hf–S–Hf 141°).", "The formation energy is relative to fcc Cu, tetragonal In, hcp Hf and orthorhombic S₈.", "The InS in the mixture lies 5 meV per atom below a measured form, which is in space group Pnnm (COD 1540925).", "No moments survive from a start with parallel spins.", "The band gap is direct, at Γ."]}, "run_times": {"relaxation_and_ground_state": ["The learned potential PET-MAD, first guess at the structure, which DFT may not use (12 atoms): 11 s on 4 vCPUs (AMD EPYC).", "r²SCAN single point, 3 runs (12 atoms): from 11 s (81 k-points) to 27 s (192 k-points) on 4 vCPUs (AMD EPYC), summing to 51 s.", "r²SCAN relaxation (12 atoms, 48 k-points, 6 steps): 25 s on 4 vCPUs (AMD EPYC).", "r²SCAN relaxation, 2 runs (12 atoms): 9 s (160 k-points, 2 steps) and 10 s (80 k-points, 4 steps) on 16 vCPUs (AMD EPYC).", "r²SCAN single point with band energies (12 atoms, 120 k-points, bands at 118 k-points): 10 s on 16 vCPUs (AMD EPYC).", "r²SCAN single point with band energies (12 atoms, 120 k-points, bands at 15 k-points): 18 s on 4 vCPUs (AMD EPYC).", "r²SCAN+SOC single point with band energies (12 atoms, 81 k-points, bands at 11 k-points): 26 s on 16 vCPUs (AMD EPYC).", "Together these used 22 vCPU-minutes."]}}